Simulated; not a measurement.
{"formula": "La6MoO12", "space_group": "R-3", "property": "point defect", "of": {"defect": "Mg on La's site"}, "method": {"name": "r²SCAN supercell at one k-point, searched from several starting structures in PBEsol, corrected for its size, and set against HSE06's band edges", "program": "VASP 6.6.1, with our DFT code for the band edges and the permittivity, and pydefect 0.10.1 for the correction", "known_error": "Twenty-four acceptors' levels were 0.26 eV from measured ones on average, and mostly too deep; formation energies were 0.5 eV off for Schottky and Frenkel pairs, nearly all in halides, and a like calculation of neutral oxygen vacancies was 0.8 eV off."}, "notes": ["Charges from +3 to −1 were calculated, in a supercell of 57 atoms whose images lie 9.9 Å apart. There, at one mean-value k-point, away from Γ, VASP relaxed 14 defect structures with PBEsol, and then, with r²SCAN, the best at each charge that the defect held. A relaxation stops, often at its first step in the second functional, once it is predicted to gain under 4 meV more in the first or 8 meV in the second, and that gain is counted. One that runs out of steps may have up to 50 meV left. The size correction (after Kumagai and Oba) uses a static permittivity of 22 to 36 by axis.", "The remaining notes are on the crystal's structure and ground state.", "The gap in r²SCAN is typically 20 to 30% too narrow, by our tests."], "caution": "Some of these results are doubtful; see the notes after them.", "structure": {"cell": {"a": 10.294, "c": 9.939}, "sites": [["La", "18f", 0.0482, 0.2566, 0.6486], ["Mo", "3a", 0, 0, 0], ["O", "18f", 0.0375, 0.2277, 0.4046], ["O", "18f", 0.0403, 0.1754, 0.8939]], "relaxed_in": "r²SCAN", "starting_structure": "a calculated one from the Alexandria database"}, "values": {"host_band_gap_eV": 3.72, "stable_charges": [2, 1, -1], "transition_levels": [{"charges": "+2/+1", "above_valence_band_eV": 0.69, "below_conduction_band_eV": 3.03}, {"charges": "+1/-1", "above_valence_band_eV": 1.29, "below_conduction_band_eV": 2.43}], "formation_energy_with_fermi_level_at_valence_band_top_eV": {"+2": 0.12, "+1": 0.81, "0": 2.36, "-1": 3.39}, "formation_energy_with_fermi_level_in_mid_gap_eV": 1.53, "growth_for_these_energies": {"favours_the_defect": "most", "chemical_potentials_from_elements_at_0_K_eV": {"Mg": -4.85, "La": -7.56}, "in_equilibrium_with": ["the phases into which the crystal would decompose, in its place", "O₂ gas at 1000 K and 1 bar", "solid La₂O₃ from the Materials Project", "solid MgO from the Materials Project"]}, "unpaired_electrons": {"+2": 1, "+1": 0, "-1": 0}}, "ground_state": {"method": "r²SCAN", "program": "our DFT code", "energy_above_hull_meV_per_atom": 8, "magnetic_order": "none"}, "notes_on_the_results": {"notes": ["Aligned by the mean electrostatic potential, HSE06's valence-band top lies 0.66 eV below r²SCAN's, and its conduction-band bottom 0.29 eV above r²SCAN's, whose gap is 2.78 eV with the supercell's settings. Unless it is said below, a deep level stays put while those edges move, so its depth changes by that edge's shift.", "The level (+1/−1) takes more than one electron at once (negative U), and there the charge 0 lies 0.26 eV higher.", "At a charge of −1, it has 4 O at 2.01 to 2.09 Å, where La had 7 O at 2.33 to 2.76 Å (of which 3 O are now 2.85 to 3.60 Å away), and lies 0.5 Å off the site. At a charge of +1, it has 5 O at 1.95 to 2.41 Å, where La had 7 O at 2.33 to 2.76 Å (of which 2 O are now 3.45 to 3.56 Å away), and lies 0.7 Å off the site, and one O atom has moved 0.9 Å towards the defect's site, and two O have formed a bond of 1.52 Å. At a charge of +2, with one unpaired electron and 84% of the atoms' spin on two O, it has 5 O at 1.92 to 2.52 Å, where La had 7 O at 2.33 to 2.76 Å (of which 2 O are now 3.42 to 3.60 Å away), and lies 0.8 Å off the site, and one O atom has moved 1.0 Å towards the defect's site, and two O have formed a bond of 1.36 Å.", "These energies put the crystal 8 meV per atom above its competing phases of other formulas, which is within the functional's error, so it is taken as level with them, which narrows the chemical potentials' range or fixes them.", "The following capture's numbers are only for information, and aren't settled, since its level may in truth be shallow. At a charge of 0 the defect can capture an electron from the conduction-band bottom, which frees 2.69 eV. The atoms then move, by 3.0 amu^½ Å in mass-weighted distance, and give 1.31 eV to phonons, so the emission peaks at 1.39 eV. Of that relaxation, 0.36 eV is the correction for the cell's size, mostly for the ions' polarisation beyond it. The motion and its forces are only those within the cell. By the forces that set off that motion, the phonons' mean energy is 53 meV, and so the Huang–Rhys factor is 25. That makes the band 0.62 eV wide at half its height in the cold, and 0.70 eV at 300 K. The two states' parabolas cross 0.37 eV up, which is the classical barrier to capture without light. Any error in HSE06's gap passes into these energies. This capture is at the level (0/−1), 1.03 eV above the valence-band top and 2.69 eV below the conduction-band bottom. That isn't among the levels above, since the state at a charge of 0 misses being stable by 0.26 eV where it comes nearest. In that state, with one unpaired electron and 84% of the atoms' spin on two O, it has 4 O at 1.97 to 2.05 Å, where La had 7 O at 2.33 to 2.76 Å (of which 3 O are now 2.85 to 3.46 Å away), and lies 0.5 Å off the site.", "O₂ is taken as no richer than at 1000 K and 1 bar, and all else is at 0 K. With the Fermi level less than 0.33 eV below the conduction-band bottom its energy is below zero, so it would form until it had pushed the Fermi level back.", "By this method, the last hole at a charge of +2 is bound hardly more deeply, if at all, than one that traps itself in the perfect crystal, which gains 0.69 eV with its self-interaction avoided. So it may belong or pass to the host, and that charge may not be stable. This Mg has no valence electron left to give once the defect's charge is −1, so at +1 the further holes are on the host's atoms. Only the nearest neighbours are listed, so longer bonds may be left out. In such a compound of Mo, HSE06's gap may be too wide as well as too narrow, and the levels' depths err with it. The edges' error also passes into the formation energies of charged states, and of those with a shallow or localised carrier."]}, "run_times": {"this_property": ["Our DFT code, r²SCAN single point (19 atoms, 54 k-points): 9 s on 4 vCPUs (Intel Xeon 6975P-C).", "Our DFT code, HSE06 single point with band energies (19 atoms, 54 k-points, bands at 2 k-points): 2.5 min on 16 vCPUs (AMD EPYC).", "Our DFT code, r²SCAN single point with band energies (19 atoms, 81 k-points, bands at 4 k-points): 19 s on 4 vCPUs (Intel Xeon Platinum 8488C).", "Our DFT code, r²SCAN DFPT Γ-point phonons, permittivity and Born charges with their ground state (19 atoms, 54 k-points, further k-points of its own for the field's response): 2.0 min on 4 vCPUs (Intel Xeon 6975P-C).", "pydefect, finite-size charge corrections, 16 runs: 2 to 3 s each on 4 vCPUs (AMD EPYC), summing to 40 s.", "Its runs, timed or not, include those on the perfect crystal, and any on an element, but not those behind its hull of competing phases."]}}